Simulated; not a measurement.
{"formula": "Ca2PtGe2Si", "space_group": "Fmmm", "property": "Bader charges", "method": {"name": "r²SCAN, with Bader's analysis of the density", "program": "our DFT code", "known_error": "In our tests on over 100 crystals, our DFT code's and VASP's mean charges of an element differed by 0.01 e in the median, and by about 0.3 e at most, in perchlorates, where our DFT code's match a calculation with all the electrons."}, "notes": ["A Bader charge is not an oxidation state: in a salt it's usually smaller, and in an alloy it also counts how the atoms share the space.", "Our own script averages the atoms' charges, and gives any maximum of the density on a bond between two like atoms of a non-metal or metalloid to those atoms.", "Electrons between the atoms, as in an electride, count as an atom's unless the density has a maximum there.", "The values leave out spin–orbit coupling."], "structure": {"cell": {"a": 8.33, "b": 8.619, "c": 14.447}, "sites": [["Ca", "8f", 0.25, 0.25, 0.25], ["Ca", "8h", 0, 0.2415, 0], ["Pt", "8i", 0, 0, 0.1708], ["Ge", "16n", 0.2464, 0, 0.4144], ["Si", "8i", 0, 0, 0.3307]], "relaxed_in": "r²SCAN", "starting_structure": "a calculated one from the Open Quantum Materials Database"}, "values": {"mean_charges_e": {"Ca": 1.44, "Pt": -1.61, "Ge": -0.66, "Si": 0.05}, "mean_basin_volumes_Å3": {"Ca": 14.0, "Pt": 30.3, "Ge": 25.2, "Si": 20.9}}, "ground_state": {"method": "r²SCAN", "program": "our DFT code", "energy_above_hull_meV_per_atom": 8, "magnetic_order": "none"}, "run_times": {"this_property": ["Our DFT code, r²SCAN single point with Bader charges (12 atoms, 360 k-points): 10 s on 16 vCPUs (AMD EPYC)."]}}